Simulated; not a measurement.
{"what": "The passage of one Ti atom through monolayer 1T-HfS₂ with two S vacancies, one in each face and as close as they can be.", "series": ["Metals through monolayer 1T-HfS₂ with two S vacancies, one in each face and as close as they can be (the metal changes)", "Ti through openings in monolayer 1T-HfS₂ (the opening changes)", "Ti through sheets with two chalcogen vacancies, one in each face and as close as they can be (the sheet changes)"], "method": "Plane-wave PAW DFT in our DFT code, with a smooth cutoff about 360 eV, Gaussian smearing of 0.01 eV, a dipole correction and a search for lower electronic states at each minimum and top. Structures, and every value that names no other method, are from r²SCAN+rVV10 on Γ alone, at its own lattice constant. The values of HSE06+rVV10, rev-vdW-DF2, RPBE are single points at those structures, and not their own minima or saddles. HSE06's rVV10 has our DFT code's own fitted damping. RPBE has no dispersion. Each value under energies includes the change that r²SCAN+rVV10 gave on a Γ-centred 3×3 k-mesh. The periodic cell is neutral, with one guest, and the sheet free-standing, with no substrate, metal film or field. Energies are static, with no zero-point or thermal terms, and with collinear spin and no spin–orbit coupling.", "search": "The learned potential PET-MAD-S 1.6 proposed the structures: it dropped the atom on up to ten spots of each face (or of one, where they're alike) and put it at 16 random places in the sheet, all within 3.4 Å of the defect's middle, and relaxed 15 ways through, of which 3 had their minima relaxed in DFT. The minima and tops given here were then relaxed in r²SCAN+rVV10, with every atom free and the cell fixed, the tops by a climbing elastic band. The atom was also dropped into the widest channel in r²SCAN+rVV10 itself. The path is the lowest over all those hops, which may be joined through copies by symmetry. Hops that looked far lower than the highest weren't climbed. No path was tried on which the atom stays behind in place of one of the sheet's, so a lower route may exist.", "lab_check": "The barriers are unchecked, as we found no measured one for a metal's passage through a known opening. Against related measurements, mostly on supported sheets or bulk crystals, r²SCAN+rVV10 missed two of our marks. Taking a top under the free atom's energy plus 0.3 eV as passable, it gave 4 of 5 reported outcomes (3 of them inferred with DFT's help), but not the only one that was blocked, Au at bilayer silica. For K on graphene it gave a binding 46% (0.46 eV) stronger, and a height just over 7% lower, than those on graphite, against marks of 25% and 7%. It met our marks on 6 bond lengths in graphene's holes (1.2% off on average; 4 are EXAFS fits of N-doped carbon powders) and on adatoms' sites and magnetism (5 of 6 right, but not Co's site).", "known_errors": "The search can miss a lower path or minimum. A second one, with other random starts and twice the effort, moved 5 of 58 random cases' barriers by over 0.1 eV: one down by 0.4 eV (53%), and four up by 8 to 14%. Another learned potential led DFT to a barrier over 0.1 eV lower in 2 of 27 (by 4 to 5%), and to such a deeper minimum in 1 of 28 (by 7% of its binding). Cells about twice as large moved 10 barriers by 0.05 eV on average (1.5% of their mean, but 45% of the smallest), and their binding energies by up to 7%, though the cases that depend most on the k-mesh weren't among them. In 4 cases VASP, on the same structures, differed by up to 0.02 eV in the barrier (at most 8%) and up to 0.13 eV in the binding energy (29% of that one).", "definitions": "A minimum counts if the guest has pulled none of the sheet's atoms from its place and lies within 4.2 Å of the defect's axis, or else only where no other was found. A landing is the lowest such one that an atom dropped from that side relaxed into, which can lie within the sheet, or at which the proposed paths stopped at over 1.9 Å from the middle on that side, if the way from there has the same top. A barrier is the path's top over that landing, so it leaves out the energy to get away again afterwards. The binding energy is the free atom's and the empty sheet's, less that of the deepest minimum that counts, which needn't lie on the path. A height is over the sheet's middle plane, as that lies about the atom. The solid metal is hcp Ti.", "empty_sheet": {"cell": "Hf16S30", "unstrained_lattice_constant_A": 3.633, "faces_are_alike": true, "widest_straight_channel_radius_to_the_nuclei_A": 2.2, "cell_moment_muB": {"r²SCAN+rVV10": 2.0, "HSE06+rVV10": 2.0, "rev-vdW-DF2": 2.0, "RPBE": 2.0}, "about_the_moments": "On the finer k-mesh r²SCAN+rVV10 gives the cell 1.78 μB, so these moments, and the splitting of any levels, come partly from the coarser one.", "highest_filled_and_lowest_empty_level_from_the_upper_vacuum_eV": {"r²SCAN+rVV10": [-5.05, -4.95], "HSE06+rVV10": [-5.07, -4.81]}, "about": "This is the lowest form that was found from starts near the plain cut. One whose atoms have hopped to other sites could be lower.", "largest_move_as_the_opening_relaxed_A": 0.38}, "free_atom_moment_muB": {"r²SCAN+rVV10": 4.0, "HSE06+rVV10": 2.0, "rev-vdW-DF2": 3.47, "RPBE": 3.67}, "outcome": "The highest hop stays outside the sheet, on one face, so the crossing itself is easier than the barrier.", "energies": {"binding_energy_eV": {"r²SCAN+rVV10": 4.63, "HSE06+rVV10": 4.49, "rev-vdW-DF2": 5.18, "RPBE": 4.52}, "top_over_the_free_atom_eV": {"r²SCAN+rVV10": -2.69, "HSE06+rVV10": -2.57, "rev-vdW-DF2": -3.15, "RPBE": -2.59}, "deepest_minimum_over_the_solid_metal_eV": {"r²SCAN+rVV10": 0.24}, "top_over_the_solid_metal_eV": {"r²SCAN+rVV10": 2.18}, "deepest_minimum_over_an_adatom_on_the_perfect_sheet_eV": {"r²SCAN+rVV10": -0.54, "HSE06+rVV10": -0.7, "rev-vdW-DF2": -0.48, "RPBE": -0.45}, "top_over_an_adatom_on_the_perfect_sheet_eV": {"r²SCAN+rVV10": 1.4, "HSE06+rVV10": 1.22, "rev-vdW-DF2": 1.55, "RPBE": 1.48}}, "landing_from_above": {"height_A": 2.33, "nearest_neighbours_A": {"S": [2.31, 2.31, 2.31], "Hf": [2.99, 3.03, 3.04]}, "guest_hirshfeld_moment_muB": 0.1, "guest_bader_charge_e": 1.25, "largest_move_of_a_sheet_atom_A": 0.23, "cell_moment_muB": {"r²SCAN+rVV10": 0.0, "HSE06+rVV10": 0.0, "rev-vdW-DF2": 0.0, "RPBE": 0.0}, "highest_filled_and_lowest_empty_level_from_the_upper_vacuum_eV": {"r²SCAN+rVV10": [-4.73, -4.16], "HSE06+rVV10": [-4.81, -4.03]}}, "top_of_the_path": {"height_A": 2.75, "nearest_neighbours_A": {"S": [2.31, 2.33], "Hf": [2.85]}, "guest_hirshfeld_moment_muB": 1.59, "guest_bader_charge_e": 1.07, "largest_move_of_a_sheet_atom_A": 0.14, "cell_moment_muB": {"r²SCAN+rVV10": 0.0, "HSE06+rVV10": 0.0, "rev-vdW-DF2": 0.0, "RPBE": 0.0}, "about_the_moments": "On the finer k-mesh r²SCAN+rVV10 gives the cell 2.22 μB, so these moments, and the splitting of any levels, come partly from the coarser one.", "highest_filled_and_lowest_empty_level_from_the_upper_vacuum_eV": {"r²SCAN+rVV10": [-4.29, -4.14], "HSE06+rVV10": [-4.31, -4.01]}, "energy_of_bending_the_sheet_alone_eV": 0.33}, "path": {"about": "From above to below, in r²SCAN+rVV10, without the finer mesh. Energies count from the landing from above, and the images' include the smearing's entropy.", "steps": [{"minimum_eV": 0.0, "height_A": 2.33, "nearest_neighbours_A": {"S": [2.31, 2.31, 2.31], "Hf": [2.99, 3.03, 3.04]}}, {"hop": "climbed", "top_eV": 1.91, "images_height_A": [2.33, 2.39, 2.66, 2.75, 2.68, 2.42, 2.03, 1.84, 1.89], "images_eV": [0.0, 0.28, 1.47, 1.91, 1.67, 1.29, 1.02, 0.62, 0.47], "images_cell_moment_muB": [0.0, 0.0, 0.0, 0.0, 0.0, 0.0, 2.0, 2.0, 2.0]}, {"minimum_eV": 0.47, "height_A": 1.89, "nearest_neighbours_A": {"S": [2.39, 2.39], "Hf": [2.88, 2.88, 3.19]}}, {"hop": "a copy of another by symmetry", "top_eV": 1.11, "images_height_A": [1.89, 1.83, 1.98, 2.12, 2.17, 2.27], "images_eV": [0.47, 0.58, 1.0, 1.11, 0.74, 0.57], "images_cell_moment_muB": [2.0, 2.0, 2.0, 0.0, 0.0, 0.0]}, {"minimum_eV": 0.57, "height_A": 2.27, "nearest_neighbours_A": {"S": [2.37, 2.38], "Hf": [2.83, 2.96, 3.25]}}, {"hop": "a copy of another by symmetry", "top_eV": 1.19, "images_height_A": [2.27, 2.19, 2.02, 1.68, 1.4], "images_eV": [0.57, 0.66, 0.92, 1.19, 1.1], "images_cell_moment_muB": [0.0, 0.0, 0.0, 2.0, 2.0]}, {"minimum_eV": 1.1, "height_A": 1.4, "nearest_neighbours_A": {"S": [2.37, 2.38, 2.62], "Hf": [2.79, 2.85, 3.04]}}, {"hop": "a copy of another by symmetry", "top_eV": 1.67, "images_height_A": [1.4, 1.31, 1.25, 1.11, 1.1, 0.92, 0.38, 0.63, 0.7], "images_eV": [1.1, 1.33, 1.19, 1.43, 1.57, 1.67, 1.36, 1.41, 1.23], "images_cell_moment_muB": [2.0, 0.0, 0.0, 0.0, 0.0, 2.0, 2.0, 2.0, 2.0], "its_dips_relaxed": [{"minimum_eV": 1.18, "height_A": 1.23, "nearest_neighbours_A": {"S": [2.39, 2.42, 2.65, 2.68], "Hf": [2.89, 3.03, 3.14]}}]}, {"minimum_eV": 1.23, "height_A": 0.7, "nearest_neighbours_A": {"S": [2.28, 2.32, 2.37, 2.45], "Hf": [2.78, 3.1, 3.39, 3.55]}}, {"hop": "a copy of another by symmetry", "top_eV": 1.83, "images_height_A": [0.7, 0.18, -0.48, -1.0, -1.22, -1.33, -1.38, -1.63, -2.33], "images_eV": [1.23, 1.48, 1.83, 1.63, 1.66, 1.55, 1.2, 1.09, 0.0], "images_cell_moment_muB": [2.0, 2.0, 2.0, 2.0, 2.0, 0.0, 0.0, 0.0, 0.0]}, {"minimum_eV": 0.0, "height_A": -2.33, "nearest_neighbours_A": {"S": [2.31, 2.31, 2.31], "Hf": [2.99, 3.03, 3.04]}}], "crosses_this_far_from_the_axis_A": 2.6, "higher_paths_tops_eV": [2.22, 2.22]}, "structures": {"about": "Cartesian positions in Å, from r²SCAN+rVV10, of the guest and of 24 of the sheet's atoms about its way.", "cell": [[14.533, 0.0, 0.0], [-7.267, 12.586, 0.0], [0.0, 0.0, 17.0]], "empty": ["Hf -1.06 1.83 0.00", "Hf -2.77 4.80 0.00", "S -0.89 3.70 1.48", "S -2.76 2.62 -1.48", "Hf 1.06 -1.83 0.00", "S 2.75 -2.62 1.48", "S 0.89 -3.70 -1.48", "Hf 2.98 1.72 -0.24", "S 4.49 0.56 1.36", "S 2.60 -0.50 -1.38", "Hf 0.92 4.74 -0.04", "S 2.73 3.61 1.36", "S 0.87 2.50 -1.38", "S -0.92 5.75 -1.47", "S -6.36 0.50 1.50", "S 4.68 2.70 -1.57", "S -4.68 -2.70 1.57", "Hf -4.57 1.57 0.05", "S -2.60 0.50 1.38", "S -4.49 -0.56 -1.36", "S -4.53 3.67 1.47", "Hf -2.97 -1.72 0.24", "S -0.87 -2.50 1.38", "S -2.73 -3.61 -1.36"], "landing_from_above": ["Ti -2.73 2.65 2.33", "Hf -1.09 1.69 0.02", "Hf -2.74 4.65 0.04", "S -0.83 3.69 1.51", "S -2.73 2.58 -1.53", "Hf 0.95 -1.72 -0.01", "S 2.70 -2.58 1.43", "S 0.89 -3.66 -1.44", "Hf 2.91 1.70 -0.27", "S 4.46 0.56 1.34", "S 2.61 -0.52 -1.42", "Hf 0.86 4.69 -0.05", "S 2.72 3.59 1.35", "S 0.84 2.51 -1.39", "S -0.94 5.75 -1.48", "S -6.35 0.51 1.48", "S 4.65 2.69 -1.56", "S -4.59 -2.63 1.49", "Hf -4.47 1.62 0.08", "S -2.71 0.46 1.58", "S -4.49 -0.53 -1.39", "S -4.61 3.73 1.55", "Hf -2.83 -1.59 0.16", "S -0.87 -2.58 1.44", "S -2.71 -3.59 -1.38"], "top_of_the_path": ["Ti -1.51 1.93 2.73", "Hf -0.98 1.75 -0.06", "Hf -2.80 4.76 -0.03", "S -0.83 3.75 1.45", "S -2.77 2.61 -1.45", "Hf 1.03 -1.77 0.03", "S 2.74 -2.59 1.50", "S 0.89 -3.67 -1.43", "Hf 2.93 1.70 -0.22", "S 4.47 0.56 1.39", "S 2.60 -0.51 -1.38", "Hf 0.96 4.75 -0.12", "S 2.71 3.62 1.36", "S 0.89 2.52 -1.46", "S -0.94 5.75 -1.47", "S -6.35 0.50 1.48", "S 4.65 2.69 -1.52", "S -4.63 -2.66 1.51", "Hf -4.57 1.60 0.01", "S -2.70 0.42 1.46", "S -4.51 -0.53 -1.39", "S -4.49 3.66 1.51", "Hf -2.92 -1.72 0.12", "S -0.89 -2.52 1.40", "S -2.70 -3.64 -1.42"]}, "run_times": ["relaxation with r²SCAN+rVV10 in our DFT code (3 atoms): 8 s on 8 vCPUs (AMD EPYC).", "starting structures, relaxed by the learned potential PET-MAD-S 1.6 (46 atoms): 45 s on 4 vCPUs (AMD EPYC).", "r²SCAN+rVV10 relaxations in our DFT code, with searches for lower electronic states, 27 runs (46 to 47 atoms): 155 to 911 s each on 16 vCPUs (AMD EPYC, Intel Xeon).", "a search for resting places and paths, by the learned potential PET-MAD-S 1.6 (47 atoms): 745 s on 8 vCPUs (AMD EPYC).", "r²SCAN+rVV10 climbing elastic band in our DFT code, with a search for lower electronic states at its top, 9 runs (47 atoms): 397 to 2,461 s each on 16 vCPUs (AMD EPYC, Intel Xeon).", "single points in our DFT code, with searches for lower electronic states, by r²SCAN+rVV10, rev-vdW-DF2, RPBE, 4 runs (1 to 47 atoms): 438 to 818 s each on 16 vCPUs (AMD EPYC).", "HSE06+rVV10 single point in our DFT code, started from r²SCAN+rVV10's, with searches for lower electronic states, 3 runs (46 to 47 atoms): 29 to 40 s each on one H200.", "single points in our DFT code, with searches for lower electronic states, by r²SCAN+rVV10 (46 atoms): 154 s on 16 vCPUs (AMD EPYC).", "HSE06+rVV10 single point in our DFT code, started from r²SCAN+rVV10's, with searches for lower electronic states (1 atoms): 19 s on one H100.", "r²SCAN+rVV10 single points of the free atom in our DFT code, from 2 starts of its spin, with searches for lower electronic states (1 atoms): 223 s on 8 vCPUs (Intel Xeon).", "rev-vdW-DF2 single points of the free atom in our DFT code, from 2 starts of its spin, with searches for lower electronic states (1 atoms): 129 s on 8 vCPUs (Intel Xeon).", "RPBE single points of the free atom in our DFT code, from 2 starts of its spin, with searches for lower electronic states (1 atoms): 143 s on 8 vCPUs (Intel Xeon).", "HSE06+rVV10 single points of the free atom in our DFT code, from 2 starts of its spin, with searches for lower electronic states (1 atoms): 151 s on 8 vCPUs (AMD EPYC).", "r²SCAN+rVV10 relaxation of the solid metal in our DFT code (2 atoms): 10 s on 8 vCPUs (AMD EPYC)."]}